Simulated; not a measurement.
{"formula": "C5H4BrClCuN", "space_group": "P2_1/c", "property": "Bader charges", "method": {"name": "r²SCAN+rVV10, with Bader's analysis of the density", "program": "our DFT code", "known_error": "In our tests on over 100 crystals, our DFT code's and VASP's mean charges of an element differed by 0.01 e in the median, and by about 0.3 e at most, in perchlorates, where our DFT code's match a calculation with all the electrons."}, "notes": ["Sites are numbered by element in the order of the structure's list, and are given only where an element's atoms differ by 0.05 e or more.", "A Bader charge is not an oxidation state: in a salt it's usually smaller, and in an alloy it also counts how the atoms share the space.", "Our own script averages the atoms' charges, and gives any maximum of the density on a bond between two like atoms of a non-metal or metalloid to those atoms.", "The remaining notes are on the crystal's structure and ground state.", "r²SCAN binds monovalent Cu in halides too weakly against divalent Cu and the metal, by 0.3 to 0.5 eV for each Cu atom in our tests against measurement. So it makes the real CuCl, CuBr and CuI unstable, and halides with less Cu too stable.", "r²SCAN+rVV10 puts Cu's and Ag's filled d levels too high, so such a compound's gap is typically 0.6 to 1.1 eV too narrow, and can close."], "structure": {"cell": {"a": 8.698, "b": 3.774, "c": 20.708, "beta": 102.28}, "sites": [["N", "4e", 0.1947, 0.0638, 0.1591], ["H", "4e", 0.0419, 0.6547, 0.5783], ["H", "4e", 0.3635, 0.2724, 0.2346], ["H", "4e", 0.4154, 0.6888, 0.3241], ["H", "4e", 0.472, 0.0913, 0.9357], ["Cu", "4e", 0.026, 0.136, 0.2092], ["C", "4e", 0.1631, 0.5812, 0.5986], ["C", "4e", 0.2803, 0.6378, 0.5636], ["C", "4e", 0.344, 0.1567, 0.1856], ["C", "4e", 0.4348, 0.9545, 0.0907], ["C", "4e", 0.4659, 0.1071, 0.1531], ["Br", "4e", 0.1583, 0.1249, 0.3277], ["Cl", "4e", 0.2305, 0.68, 0.9852]], "relaxed_in": "r²SCAN+rVV10", "starting_structure": "a measured one from the Crystallography Open Database"}, "values": {"mean_charges_e": {"N": -1.31, "H": 0.1, "Cu": 0.56, "C": 0.23, "Br": -0.56, "Cl": -0.23}, "charges_of_unlike_sites_e": {"C1": 0.58, "C2": 0.05, "C3": 0.51, "C4": 0.01, "C5": -0.02}, "mean_basin_volumes_Å3": {"N": 13.3, "H": 6.3, "Cu": 13.8, "C": 10.3, "Br": 31.9, "Cl": 30.4}}, "ground_state": {"method": "r²SCAN+rVV10", "program": "our DFT code", "energy_above_hull_meV_per_atom": 286, "magnetic_order": "none"}, "notes_on_the_results": {"notes": ["The remaining notes are on the crystal's structure and ground state.", "Its volume ends 6% smaller than in the measured structure from which it began. The calculation leaves out thermal and zero-point expansion."]}, "run_times": {"this_property": ["Our DFT code, r²SCAN+rVV10 single point with Bader charges (52 atoms, 64 k-points): 37 s on 16 vCPUs (AMD EPYC)."]}}